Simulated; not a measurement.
{"series": "TiCl4* + AlH2* → AlH2Cl* + TiCl3*, on the clean faces of conductors", "what_changes": "the face", "about": "These values are gathered from the members' own records, and the series may have further members that aren't given here. A pair of members is compared in the methods that have both. The methods disagree on it if two put it in opposite orders, each by more than any stated margin, and it's otherwise too close to tell if one is within that margin. Signs are counted likewise. A percentage is null where the mean size is within the margin. Agreement between methods doesn't show that they're right.", "quantities": [{"quantity": "the reaction's energy, in eV", "methods_and_checks": ["Plane-wave PAW DFT. rev-vdW-DF2 made the structures and vibrations, from starts that learned potentials proposed, and r²SCAN+rVV10, optB88-vdW and RPBE are single points on those structures. optB88-vdW is close kin to rev-vdW-DF2, so their agreement shows little, and RPBE has no dispersion, so it binds large fragments too weakly. A star marks what is adsorbed. Each fragment is alone in its cell on a clean face, where a film that grows is crowded and rough. Energies are electronic, with no zero-point energy unless they say so. Against 9 binding energies of H, O and small molecules on Ru, Rh and Ir, derived from measurements, the mean absolute error was 0.33 eV (29% of the mean size) in rev-vdW-DF2, 0.49 (43%) in r²SCAN+rVV10, 0.33 (29%) in optB88-vdW and 0.29 (25%) in RPBE. In rev-vdW-DF2, all of them were too strong. RPBE's error is mostly that of NH₃ and two alkanes, which it binds too weakly or not at all. In rev-vdW-DF2, 7 differences between them of over 0.2 eV (0.61 on average) were 25% off, and 100% had the right sign. So rev-vdW-DF2 missed our pass mark (0.2 eV and 25%, with differences under 50% off and 85% right in sign). Trends between faces are barely tested. No measured case had a halogen, a precursor or a large ligand, or was on Mo or a compound. In all 26 whole reactions that were checked against tabulated enthalpies (of metal halides, carbonyls and RuO₄), all four methods put the way from the gaseous precursor to the film too far uphill, by a mean 1.6 to 1.9 eV a molecule (47% to 57% of the mean size). Their spread doesn't show this error, and how it's shared among the steps is unknown."], "members": [{"member": "Al₃Ti(110)", "note": "TiCl3* has a moment in r²SCAN+rVV10 that differs from rev-vdW-DF2's by over 2 μB, so that energy may include the slab's own magnetism.", "rev-vdW-DF2": 0.11, "r²SCAN+rVV10": -0.05, "optB88-vdW": 0.1, "RPBE": -0.1}, {"member": "γ-TiAl(110)", "note": "AlH2Cl* is 0.14 eV higher in rev-vdW-DF2 in the lowest pose found with no bond past the usual limit. TiCl3* has a moment, but r²SCAN+rVV10 would make the whole slab a magnet. So that method ran without spin, and its energy includes rev-vdW-DF2's change with spin, of -0.01 eV. TiCl3* has a moment in RPBE that differs from rev-vdW-DF2's by over 2 μB, so that energy may include the slab's own magnetism.", "rev-vdW-DF2": 0.0, "r²SCAN+rVV10": 0.02, "optB88-vdW": 0.03, "RPBE": -0.13}], "agreement": {"margin": 0.05, "all methods but RPBE": {"on_each_member's_sign": {"agree": 0, "disagree": 0, "too_close_to_tell": 2}, "on_each_pair's_order": {"agree": 0, "disagree": 1}}, "all methods": {"on_each_member's_sign": {"agree": 0, "disagree": 1, "too_close_to_tell": 1}, "on_each_pair's_order": {"agree": 0, "disagree": 1}}, "r²SCAN+rVV10 against rev-vdW-DF2": {"on_each_member's_sign": {"agree": 0, "disagree": 0, "too_close_to_tell": 2}, "on_each_pair's_order": {"agree": 0, "disagree": 1}, "mean_difference": -0.07, "mean_absolute_difference_as_percent_of_the_mean_size": 163.6, "mean_absolute_difference_in_changes_between_members_as_percent_of_their_mean_size": 163.6}, "optB88-vdW against rev-vdW-DF2": {"on_each_member's_sign": {"agree": 1, "disagree": 0, "too_close_to_tell": 1}, "on_each_pair's_order": {"agree": 1, "disagree": 0}, "mean_difference": 0.01, "mean_absolute_difference_as_percent_of_the_mean_size": 36.4, "mean_absolute_difference_in_changes_between_members_as_percent_of_their_mean_size": 36.4}, "RPBE against rev-vdW-DF2": {"on_each_member's_sign": {"agree": 0, "disagree": 1, "too_close_to_tell": 1}, "on_each_pair's_order": {"agree": 0, "disagree": 0, "too_close_to_tell": 1}, "mean_difference": -0.17, "mean_absolute_difference_as_percent_of_the_mean_size": 309.1, "mean_absolute_difference_in_changes_between_members_as_percent_of_their_mean_size": 72.7}}}, {"quantity": "the barrier, as the rise from the reactants to the highest of them, the top and the products, in eV", "methods_and_checks": ["Plane-wave PAW DFT. rev-vdW-DF2 made the structures and vibrations, from starts that learned potentials proposed, and r²SCAN+rVV10, optB88-vdW and RPBE are single points on those structures. optB88-vdW is close kin to rev-vdW-DF2, so their agreement shows little, and RPBE has no dispersion, so it binds large fragments too weakly. A star marks what is adsorbed. Each fragment is alone in its cell on a clean face, where a film that grows is crowded and rough. Energies are electronic, with no zero-point energy unless they say so. Against 15 barriers of small molecules on Ru, Rh, Ir and NiAl, derived from measurements (three are those of functionals that match molecular beams, one of them RPBE), the mean absolute error was 0.41 eV (46% of the mean size) in rev-vdW-DF2, 0.50 (55%) in r²SCAN+rVV10, 0.35 (39%) in optB88-vdW and 0.16 (18%) in RPBE. On average rev-vdW-DF2 put the 7 from the gas 0.56 eV (77%) too low, the 5 splittings on the surface 0.29 eV (31%) too low and the 3 recombinations 0.28 eV (22%) too high. In rev-vdW-DF2, 29 differences between them of over 0.2 eV (0.87 on average) were 58% off, and 86% had the right sign. So rev-vdW-DF2 missed our pass mark (0.2 eV and 25%, with differences under 50% off and 85% right in sign). RPBE met it. Trends between faces are barely tested. No measured case had a halogen, a precursor or a large ligand, or was on Mo or a silicide. In all 26 whole reactions that were checked against tabulated enthalpies (of metal halides, carbonyls and RuO₄), all four methods put the way from the gaseous precursor to the film too far uphill, by a mean 1.6 to 1.9 eV a molecule (47% to 57% of the mean size). Their spread doesn't show this error, and how it's shared among the steps is unknown."], "members": [{"member": "Al₃Ti(110)", "note": "TiCl3* has a moment in r²SCAN+rVV10 that differs from rev-vdW-DF2's by over 2 μB, so that energy may include the slab's own magnetism. The top has a moment in r²SCAN+rVV10 that differs from rev-vdW-DF2's by over 2 μB, so that energy may include the slab's own magnetism.", "rev-vdW-DF2": 0.38, "r²SCAN+rVV10": 0.3, "optB88-vdW": 0.38, "RPBE": 0.34}, {"member": "γ-TiAl(110)", "note": "AlH2Cl* is 0.14 eV higher in rev-vdW-DF2 in the lowest pose found with no bond past the usual limit. TiCl3* has a moment, but r²SCAN+rVV10 would make the whole slab a magnet. So that method ran without spin, and its energy includes rev-vdW-DF2's change with spin, of -0.01 eV. TiCl3* has a moment in RPBE that differs from rev-vdW-DF2's by over 2 μB, so that energy may include the slab's own magnetism.", "rev-vdW-DF2": 0.39, "r²SCAN+rVV10": 0.4, "optB88-vdW": 0.4, "RPBE": 0.39}], "agreement": {"margin": 0.05, "all methods but RPBE": {"on_each_member's_sign": {"agree": 2, "disagree": 0}, "on_each_pair's_order": {"agree": 0, "disagree": 0, "too_close_to_tell": 1}}, "all methods": {"on_each_member's_sign": {"agree": 2, "disagree": 0}, "on_each_pair's_order": {"agree": 0, "disagree": 0, "too_close_to_tell": 1}}, "r²SCAN+rVV10 against rev-vdW-DF2": {"on_each_member's_sign": {"agree": 2, "disagree": 0}, "on_each_pair's_order": {"agree": 0, "disagree": 0, "too_close_to_tell": 1}, "mean_difference": -0.035, "mean_absolute_difference_as_percent_of_the_mean_size": 11.7, "mean_absolute_difference_in_changes_between_members_as_percent_of_their_mean_size": null}, "optB88-vdW against rev-vdW-DF2": {"on_each_member's_sign": {"agree": 2, "disagree": 0}, "on_each_pair's_order": {"agree": 0, "disagree": 0, "too_close_to_tell": 1}, "mean_difference": 0.005, "mean_absolute_difference_as_percent_of_the_mean_size": 1.3, "mean_absolute_difference_in_changes_between_members_as_percent_of_their_mean_size": null}, "RPBE against rev-vdW-DF2": {"on_each_member's_sign": {"agree": 2, "disagree": 0}, "on_each_pair's_order": {"agree": 0, "disagree": 0, "too_close_to_tell": 1}, "mean_difference": -0.02, "mean_absolute_difference_as_percent_of_the_mean_size": 5.2, "mean_absolute_difference_in_changes_between_members_as_percent_of_their_mean_size": null}}}]}